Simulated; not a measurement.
{"formula": "Ag2Cr3SbS8", "space_group": "R-3m", "property": "electric field gradients and quadrupole couplings", "method": {"name": "r²SCAN", "program": "dft", "known_error": "In our tests on 74 crystals, none a known magnet or with a U, 83 quadrupole couplings lay typically 10% from the measured ones, but small ones can be far off, and in four salts with nearly degenerate d orbitals Fe's Mössbauer splittings were mostly 1.6 to 3 times too large."}, "notes": ["The gradients are for atoms at rest. Vzz is the tensor's principal value of largest size. A coupling is the size of eQVzz/h, for the isotope's tabulated quadrupole moment Q (Stone, IAEA, INDC(NDS)-0833, 2021). A site's number counts its element's sites in the structure's order.", "Spin–orbit coupling is left out, which can move the gradients at and beside Sb. In our tests it moved some heavy elements' by next to nothing, and Bi's in Bi₂Se₃ by over half.", "The gradients are those of the magnetic state, whose order, uneven filling of the orbitals or slight distortion can give a site a gradient or an asymmetry that the structure's symmetry forbids. Where it makes a site's atoms differ, the largest is given. An NQR line leaves out the hyperfine field of that order, which would split it.", "The remaining notes are on the crystal's structure and ground state.", "r²SCAN can choose the wrong magnetic order, or give one to a crystal that really has none."], "caution": "The crystal's structure or ground state is in some doubt; see the notes after the results.", "structure": {"cell": {"a": 7.252, "c": 18.098}, "sites": [["Ag", "6c", 0, 0, 0.3672], ["Cr", "9d", 0.5, 0, 0.5], ["Sb", "3a", 0, 0, 0], ["S", "6c", 0, 0, 0.2333], ["S", "18h", 0.1538, 0.8462, 0.0916]], "relaxed_in": "r²SCAN", "starting_structure": "a guess, made by putting other elements into another crystal's structure, and relaxing or resizing it with learned potentials"}, "values": {"sites": {"Ag": {"Vzz_1e21_V_per_m2": -3.16, "asymmetry": 0.0}, "Cr": {"Vzz_1e21_V_per_m2": -2.64, "asymmetry": 0.08, "isotope": "53Cr", "quadrupole_coupling_size_MHz": 9.59, "highest_NQR_line_MHz": 4.8}, "Sb": {"Vzz_1e21_V_per_m2": -0.64, "asymmetry": 0.0, "Vzz_axis": "along c", "isotope": "121Sb", "quadrupole_coupling_size_MHz": 8.38, "highest_NQR_line_MHz": 2.51}, "S1": {"Vzz_1e21_V_per_m2": 0.53, "asymmetry": 0.0, "isotope": "33S", "quadrupole_coupling_size_MHz": 0.888, "highest_NQR_line_MHz": 0.444}, "S2": {"Vzz_1e21_V_per_m2": 8.58, "asymmetry": 0.01, "isotope": "33S", "quadrupole_coupling_size_MHz": 14.4, "highest_NQR_line_MHz": 7.2}}}, "ground_state": {"method": "r²SCAN", "program": "dft", "energy_above_hull_meV_per_atom": 0, "magnetic_order": "antiferromagnetic"}, "notes_on_the_results": {"notes": ["By Löwdin's projections, Sb's p orbital along the axis of Vzz holds 0.80 electrons, and the two across it 0.80 each on average. These counts move charge from anions to cations, so they compare only between sites with like neighbours, and to about 0.03 electron. In our tests an imbalance of under 0.2 electron followed the gradient poorly.", "The remaining notes are on the crystal's structure and ground state.", "The ground state's band edges weren't searched for again with spin–orbit coupling, so its gap with that may be too wide.", "Calculated moments can open a gap as narrow as this crystal's in one that is really a metal, as r²SCAN's do in TaSe₂, though a real gap may also be wider."]}, "run_times": {"this_property": ["r²SCAN single point with electric field gradients, 2 runs (28 atoms, spin-polarised): 23 s (108 k-points) and 27 s (196 k-points) on 16 vCPUs (AMD EPYC).", "r²SCAN single point (28 atoms, 200 k-points, spin-polarised): 41 s on 16 vCPUs (AMD EPYC).", "Together these used 24 vCPU-minutes."]}}